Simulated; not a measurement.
{"formula": "Sr2Pd6ZnSi", "space_group": "C2/m", "property": "orbital make-up of the electronic states", "method": {"name": "r²SCAN, with Löwdin's projections of the states", "program": "our DFT code", "known_error": "In our tests on 61 crystals, our DFT code and VASP agreed within 0.05 eV on a centre and 1 point on a share nine times in ten, but another choice of orbitals often changes a share by 10 to 60% of itself, and typically moves a centre by 0.1 eV, or by 0.3 for an early metal's d and 0.7 for a metal's p."}, "notes": ["Our DFT code projects the states on free atoms' orbitals, made orthogonal by Löwdin's method, and our own script averages over energy, so counts and shares are approximate.", "A shell's centre is the mean energy of the middle 80% of its filled states, over all its element's atoms, and its marks are the means around their 10% and 90% points. Its count includes its share of the bonds, so a formally empty shell has one too.", "In our tests against measurement (in arXiv:1505.05245 and arXiv:2007.11150), r²SCAN put the d states of Zn and Cd 1.6 to 3.2 eV too high.", "Energies are from the Fermi level, and states are counted down to −12 eV, or −17 for Zn 3d and Si 3p. A shell may have gaps between its marks, so its centre is a mean and needn't be a level. Weight in a distant band can pull a mark far out, and the centre too.", "Densities of states are of both spins, and are converged to about 5%, except beside narrow peaks and in dips. Those at the Fermi level are averaged over about 0.1 eV, so beside a steep edge they take in its tail.", "The rest of the states lies in shells that aren't named, such as most elements' outer s, or in no orbital, as between the atoms. Most metals' empty p shells aren't projected on, so their neighbours' counts and shares take in part of that weight.", "The empty d shell of Sr is projected on for the shares, and not for the counts.", "The d shell of Sr is wide enough to take in part of the neighbours' states, so its weight at the Fermi level can be too high."], "values": {"filled_shells": {"Pd 4d": {"electrons_per_atom": 9.5, "centre_eV": -2.78, "lower_mark_eV": -4.4, "upper_mark_eV": -1.4}, "Zn 3d": {"electrons_per_atom": 10.0, "centre_eV": -7.14, "lower_mark_eV": -7.3, "upper_mark_eV": -6.6}, "Si 3p": {"electrons_per_atom": 2.8, "centre_eV": -3.65, "lower_mark_eV": -5.7, "upper_mark_eV": -0.5}}, "states_at_the_fermi_level_per_eV_per_atom": 0.32, "mean_states_per_eV_per_atom_in_ranges_from_the_fermi_level": {"−1.5 to 0 eV": 0.57, "−0.3 to 0 eV": 0.37, "0 to 0.3 eV": 0.27, "0 to 1.5 eV": 0.34}, "shares_at_the_fermi_level_percent": {"Pd 4d": 30, "Si 3p": 19, "Sr 4d": 12, "the rest": 38}, "states_at_the_fermi_level_per_eV_per_atom_of_its_element": {"Sr 4d": 0.19, "Pd 4d": 0.16, "Zn 3d": 0.007, "Si 3p": 0.63}}, "structure": {"cell": {"a": 11.672, "b": 5.651, "c": 7.993, "beta": 129.72}, "sites": [["Sr", "4i", 0.2632, 0, 0.8036], ["Pd", "4i", 0.2508, 0, 0.382], ["Pd", "8j", 0.013, 0.2437, 0.2809], ["Zn", "2a", 0, 0, 0], ["Si", "2d", 0, 0.5, 0.5]], "relaxed_in": "r²SCAN", "starting_structure": "a calculated one from the Alexandria database"}, "ground_state": {"method": "r²SCAN", "program": "our DFT code", "energy_above_hull_meV_per_atom": 95, "magnetic_order": "none"}, "notes_on_the_results": {"notes": ["Within 1.5 eV of the Fermi level the density of states, per eV and atom and averaged over about 0.1 eV, is highest (1.20) at the lower end of that range. Within 1.5 eV of the Fermi level it is lowest (0.26) at −0.65 eV."]}, "run_times": {"this_property": ["Our DFT code, r²SCAN single point with density of states, 2 runs (10 atoms, 8×8×8 k-mesh, 14×14×14 k-mesh for the density of states): 49 s to 1.9 min each on 16 vCPUs.", "Of these, the runs added for the analysis of the shells (methods run: r²SCAN) used 13 vCPU-minutes.", "Of these, the runs added for the analysis of the Fermi level (methods run: r²SCAN) used 30 vCPU-minutes.", "A calculation may also rest on runs that weren't added for it."]}}